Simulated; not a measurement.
{"material": "amorphous SiO₂/largely crystalline HfO₂ with an oxide layer of 75% Lu and 25% Zr", "family": "dipole layers between amorphous silica and largely crystalline hafnia", "design": {"dopant": "Lu", "codopant": "Zr", "share": 25}, "added_cations_1e14_per_cm2": {"Lu": 5.44, "Zr": 1.81}, "method": "Learned potentials made this structure. NEP89 quenched the two films, and PET-MAD relaxed them, and then, with every mass set to 25 u, melted the middle of the stack at 5000 K, held it at 3200 K for 4.5 ps, cooled it to 1400 K in 9 ps and then to 100 K, and relaxed it. r²SCAN at 500 eV (PAW, Γ point, dipole correction) then relaxed it for up to 12 steps, towards 0.12 eV/Å. Atoms tagged 0 stayed where the potentials put them, and those tagged 2 moved as one body. The undoped stacks' and crystalline oxides' values were calculated beforehand in the DFT code, with the same PAW files. A threshold shift is the vacuum step of a blank, which is the same stack with a layer of HfO₂, less this stack's.", "check_against_measurements": "This method missed its check: for six elements, differences between mean shifts were 0.32 V off, where 0.25 was allowed and predicting no change gives 0.44. That supports a large change's direction, and not its size. The other quantities are unchecked. No measured shift was compared for Lu. No measured shift was compared for Zr.", "limits": "There is no silicon channel, gate metal or fixed charge, and the layer was put at the interface by hand. The potentials have no explicit long-range electrostatics. PET-MAD's energies favour large dipoles more than r²SCAN's do, so it probably exaggerates differences between layers. The slab's free faces can set its gap. The melt's height is fixed by an assumed volume for each oxide, which the added thickness mostly repeats.", "note": "This is one small glass. Its step scatters from glass to glass by 0.6 to 1.2 V, depending on the layer, so only the mean of many is a prediction. A state's shares are as the DFT code divides it among the atoms, and another division would give other shares.", "zero_of_the_shifts": "The blank only adds HfO₂ to HfO₂, which should shift nothing, yet its vacuum step lies 0.26 ± 0.05 V from that of the stack with no layer, for an unknown cause. So the zero of these shifts is unsure by about that much, and those from the blank were mostly more negative than the measured ones. This layer's mean shift is negative from the blank and positive from the stack with no layer, so the calculation doesn't show which way it moves a threshold.", "threshold_shift_of_all_cells_V": {"mean": -0.255, "standard_error": 0.071, "cells": 127, "mean_from_the_stack_with_no_layer": 0.009}, "r2SCAN": {"vacuum_step_hafnia_less_silica_eV": -1.424, "slab_gap_eV": 4.461, "highest_filled_state_shares": {"O": 0.96, "Si": 0.0, "Hf": 0.04, "Lu": 0.0, "Zr": 0.0}, "lowest_empty_state_shares": {"O": 0.46, "Si": 0.0, "Hf": 0.47, "Lu": 0.03, "Zr": 0.03}, "threshold_shift_V": 0.397, "largest_force_left_eV_per_angstrom": 0.313, "dopants": {"Lu": {"effective_coordination_number": 5.66, "oxygen_bond_angstrom": 2.214, "share_of_its_oxygens_on_Si": 0.35, "share_of_its_oxygens_on_Hf": 0.65}, "Zr": {"effective_coordination_number": 5.46, "oxygen_bond_angstrom": 2.091, "share_of_its_oxygens_on_Si": 0.5, "share_of_its_oxygens_on_Hf": 0.58}}, "Si_O_Si_bridges": 43, "oxygens_on_one_Si": 10, "O_O_bonds": 0}, "structure_from_the_learned_potentials": {"cell_angstrom": [10.5, 10.5, 29.0], "elements": "O Si O Si O O O O O O Si O Si O O O O Si O Si O O O Si O O Si O O O O Si Si Si O O Si O Si O O O O O O O Si Si Si O Si O Si Si O Si O O O O Si O Si Si O O O O O O Si O O Hf O O O O O O O Hf O O Hf O O Hf Hf Hf Hf O O O O O Hf O O O O O Hf O Hf Hf Hf O Hf O Hf Hf O O O Hf O Hf Hf O O O O Hf O O O O O O Hf O O Hf O O Hf O O Hf Hf O O O O Lu Lu Lu O O O O Zr O O Lu O O O Lu O O O Lu Zr", "tags": "100011000101101101011011100110011111000111001110001001111000010000000100112112122211122211122211212112212121122112112112212212222112221121122211111111111111111111111", "positions_angstrom": [[1.068, 3.647, 9.962], [8.499, 0.38, 6.516], [6.005, 5.307, 8.108], [9.253, 5.872, 7.051], [1.262, 7.887, 11.912], [6.809, 3.656, 10.123], [2.183, 1.842, 8.297], [8.112, 10.235, 7.959], [0.698, 2.908, 6.376], [10.346, 2.94, 12.195], [9.8, 2.844, 7.223], [7.352, 6.246, 10.43], [1.001, 2.111, 9.377], [5.594, 0.103, 7.49], [9.457, 2.004, 15.457], [4.995, 10.425, 12.234], [1.512, 9.627, 7.965], [2.611, 2.881, 13.355], [10.091, 1.973, 8.56], [8.14, 7.468, 9.621], [4.333, 4.154, 9.798], [7.318, 10.379, 5.504], [6.354, 0.651, 10.032], [3.852, 4.625, 11.283], [0.193, 5.567, 11.919], [7.854, 5.862, 6.219], [1.434, 7.113, 6.202], [10.058, 0.283, 12.932], [2.865, 8.358, 9.913], [1.994, 0.681, 5.936], [9.397, 4.352, 7.59], [4.55, 9.264, 13.267], [0.463, 1.344, 12.189], [0.026, 4.189, 11.073], [5.84, 8.536, 14.013], [1.828, 0.237, 16.302], [5.011, 2.874, 6.301], [5.503, 6.865, 6.001], [4.252, 7.87, 6.009], [7.036, 8.651, 9.303], [3.005, 6.004, 11.098], [0.956, 1.11, 10.661], [9.069, 6.907, 8.314], [4.816, 9.271, 5.293], [9.366, 7.743, 10.738], [3.776, 8.123, 12.425], [7.701, 4.736, 10.953], [2.5, 8.381, 8.357], [2.096, 2.129, 6.692], [8.59, 2.023, 6.494], [2.745, 7.573, 11.328], [5.71, 4.23, 5.72], [5.738, 3.947, 8.984], [10.306, 7.189, 11.946], [5.005, 4.715, 12.377], [6.463, 0.405, 11.674], [9.608, 7.537, 13.397], [1.685, 7.072, 7.821], [0.053, 6.23, 6.083], [9.991, 10.393, 6.21], [1.025, 9.971, 6.435], [1.9, 3.919, 14.358], [6.66, 10.376, 8.671], [6.28, 5.552, 6.507], [3.852, 8.416, 7.475], [5.303, 1.534, 5.419], [3.381, 3.003, 6.267], [5.571, 2.79, 7.846], [1.128, 8.597, 5.607], [7.46, 9.686, 12.027], [5.718, 0.02, 5.866], [2.946, 6.941, 5.516], [9.407, 4.947, 15.443], [2.798, 5.038, 15.778], [6.476, 9.361, 21.887], [9.327, 6.28, 17.618], [6.682, 0.17, 17.972], [6.474, 4.114, 21.889], [7.744, 4.45, 12.556], [8.227, 3.788, 23.7], [8.226, 9.039, 23.7], [4.724, 5.228, 22.182], [3.926, 3.408, 16.49], [2.659, 3.249, 18.964], [7.665, 1.357, 16.262], [9.975, 9.362, 21.884], [1.233, 1.346, 23.647], [8.225, 10.477, 22.174], [9.754, 6.648, 19.585], [3.195, 1.521, 19.59], [8.312, 9.361, 18.615], [9.978, 1.387, 21.693], [4.727, 1.346, 23.646], [2.972, 4.115, 21.889], [3.998, 6.438, 15.199], [9.507, 0.095, 17.448], [4.726, 10.476, 22.175], [4.896, 0.207, 20.054], [1.223, 3.786, 23.707], [10.221, 8.528, 18.894], [1.344, 6.38, 15.728], [6.475, 6.638, 21.698], [2.975, 7.892, 23.279], [8.135, 5.341, 19.915], [2.975, 2.639, 23.274], [4.349, 4.136, 18.348], [9.976, 2.641, 23.275], [4.714, 7.944, 19.613], [4.966, 9.466, 18.318], [1.221, 9.039, 23.701], [1.225, 5.226, 22.182], [0.923, 9.899, 18.016], [5.781, 1.05, 15.581], [2.978, 1.392, 21.687], [8.143, 0.169, 20.076], [2.946, 6.827, 19.458], [4.721, 3.786, 23.703], [6.458, 6.67, 19.515], [9.848, 6.869, 15.718], [9.978, 4.111, 21.888], [8.218, 1.349, 23.644], [1.539, 0.325, 19.674], [1.231, 6.598, 23.651], [1.224, 10.478, 22.174], [8.081, 7.862, 19.978], [2.98, 6.642, 21.695], [2.974, 9.366, 21.892], [9.975, 6.638, 21.697], [8.227, 6.598, 23.653], [4.503, 8.802, 16.539], [6.669, 1.513, 19.546], [6.474, 1.388, 21.688], [4.726, 9.035, 23.7], [6.476, 7.89, 23.279], [5.103, 2.724, 19.547], [1.164, 5.969, 19.942], [9.976, 7.894, 23.276], [4.647, 5.468, 19.993], [6.662, 8.151, 17.952], [6.473, 2.64, 23.272], [8.227, 5.228, 22.18], [4.726, 6.595, 23.657], [6.166, 5.481, 17.696], [7.631, 2.571, 18.031], [3.516, 9.85, 14.395], [10.456, 0.199, 15.071], [2.541, 8.262, 15.815], [5.948, 3.229, 13.515], [9.149, 4.382, 10.313], [3.986, 2.354, 14.03], [0.331, 8.7, 15.955], [1.7, 1.523, 13.258], [3.859, 1.066, 15.745], [7.25, 3.297, 15.317], [6.863, 1.751, 12.43], [9.099, 3.54, 14.042], [2.81, 3.482, 11.876], [3.152, 5.727, 17.785], [7.87, 7.372, 15.339], [8.021, 4.506, 17.14], [8.242, 10.189, 15.067], [3.874, 0.712, 17.807], [2.393, 8.407, 18.17], [5.839, 7.261, 15.977], [7.896, 8.805, 13.739]]}, "structure_after_r2SCAN": {"cell_angstrom": [10.5, 10.5, 29.0], "elements": "O Si O Si O O O O O O Si O Si O O O O Si O Si O O O Si O O Si O O O O Si Si Si O O Si O Si O O O O O O O Si Si Si O Si O Si Si O Si O O O O Si O Si Si O O O O O O Si O O Hf O O O O O O O Hf O O Hf O O Hf Hf Hf Hf O O O O O Hf O O O O O Hf O Hf Hf Hf O Hf O Hf Hf O O O Hf O Hf Hf O O O O Hf O O O O O O Hf O O Hf O O Hf O O Hf Hf O O O O Lu Lu Lu O O O O Zr O O Lu O O O Lu O O O Lu Zr", "tags": "100011000101101101011011100110011111000111001110001001111000010000000100112112122211122211122211212112212121122112112112212212222112221121122211111111111111111111111", "positions_angstrom": [[1.055, 3.732, 9.851], [8.499, 0.38, 6.516], [6.005, 5.307, 8.108], [9.253, 5.872, 7.051], [1.401, 7.926, 11.781], [6.877, 3.743, 10.072], [2.183, 1.842, 8.297], [8.112, 10.235, 7.959], [0.698, 2.908, 6.376], [10.27, 3.043, 12.041], [9.8, 2.844, 7.223], [7.305, 6.378, 10.372], [1.008, 2.158, 9.355], [5.594, 0.103, 7.49], [9.723, 2.502, 15.031], [5.067, 10.473, 11.882], [1.512, 9.627, 7.965], [2.65, 3.047, 13.34], [10.091, 1.973, 8.56], [8.144, 7.549, 9.58], [4.384, 4.138, 9.86], [7.318, 10.379, 5.504], [6.427, 0.886, 9.877], [3.83, 4.647, 11.298], [0.18, 5.635, 11.92], [7.854, 5.862, 6.219], [1.434, 7.113, 6.202], [10.121, 0.329, 12.885], [2.977, 8.414, 9.865], [1.994, 0.681, 5.936], [9.397, 4.352, 7.59], [4.782, 9.334, 12.979], [0.431, 1.49, 12.15], [0.025, 4.301, 10.952], [6.196, 8.942, 13.734], [2.269, 0.664, 16.046], [5.011, 2.874, 6.301], [5.503, 6.865, 6.001], [4.252, 7.87, 6.009], [7.009, 8.732, 9.329], [3.008, 6.016, 10.996], [0.998, 1.199, 10.668], [9.069, 6.907, 8.314], [4.816, 9.271, 5.293], [9.41, 7.82, 10.661], [4.029, 8.096, 12.253], [7.701, 4.883, 10.87], [2.5, 8.381, 8.357], [2.096, 2.129, 6.692], [8.59, 2.023, 6.494], [2.894, 7.596, 11.245], [5.71, 4.23, 5.72], [5.738, 3.947, 8.984], [10.418, 7.309, 11.826], [4.812, 4.825, 12.547], [6.478, 0.724, 11.518], [9.819, 7.826, 13.247], [1.685, 7.072, 7.821], [0.053, 6.23, 6.083], [9.991, 10.393, 6.21], [1.025, 9.971, 6.435], [2.163, 4.247, 14.272], [6.66, 10.376, 8.671], [6.28, 5.552, 6.507], [3.852, 8.416, 7.475], [5.303, 1.534, 5.419], [3.381, 3.003, 6.267], [5.571, 2.79, 7.846], [1.128, 8.597, 5.607], [7.676, 10.19, 11.855], [5.718, 0.02, 5.866], [2.946, 6.941, 5.516], [9.842, 5.452, 15.318], [3.288, 5.616, 15.329], [7.0, 10.111, 21.56], [9.776, 6.977, 17.356], [7.134, 0.861, 17.692], [6.997, 4.864, 21.561], [7.712, 4.689, 12.472], [8.75, 4.538, 23.372], [8.75, 9.789, 23.373], [5.248, 5.978, 21.855], [4.8, 4.412, 15.946], [3.192, 3.921, 18.363], [8.004, 2.007, 16.002], [10.498, 10.112, 21.556], [1.756, 2.096, 23.32], [8.748, 11.227, 21.846], [10.278, 7.339, 19.27], [3.728, 2.295, 19.233], [8.822, 10.041, 18.275], [10.502, 2.137, 21.365], [5.25, 2.096, 23.319], [3.496, 4.865, 21.562], [4.369, 7.167, 14.894], [10.114, 0.776, 17.224], [5.25, 11.226, 21.847], [5.403, 0.944, 19.745], [1.747, 4.536, 23.38], [10.744, 9.224, 18.678], [1.728, 6.858, 15.387], [6.999, 7.388, 21.37], [3.498, 8.642, 22.951], [8.641, 6.04, 19.611], [3.498, 3.389, 22.947], [4.91, 4.886, 17.891], [10.499, 3.391, 22.948], [5.213, 8.62, 19.365], [5.444, 10.145, 18.11], [1.744, 9.789, 23.374], [1.749, 5.976, 21.854], [1.472, 10.581, 17.885], [6.15, 1.713, 15.251], [3.501, 2.142, 21.359], [8.651, 0.846, 19.739], [3.467, 7.45, 19.162], [5.245, 4.536, 23.375], [6.967, 7.382, 19.21], [10.233, 7.402, 15.395], [10.502, 4.861, 21.56], [8.742, 2.099, 23.317], [2.059, 1.078, 19.472], [1.755, 7.348, 23.323], [1.748, 11.228, 21.846], [8.595, 8.564, 19.641], [3.503, 7.392, 21.367], [3.497, 10.116, 21.565], [10.498, 7.388, 21.37], [8.751, 7.348, 23.325], [4.933, 9.599, 16.248], [7.186, 2.218, 19.253], [6.997, 2.138, 21.361], [5.25, 9.786, 23.373], [7.0, 8.64, 22.952], [5.603, 3.426, 19.102], [1.682, 6.615, 19.641], [10.499, 8.644, 22.949], [5.15, 6.14, 19.648], [7.1, 8.858, 17.669], [6.997, 3.391, 22.945], [8.751, 5.978, 21.852], [5.249, 7.345, 23.329], [6.666, 6.207, 17.417], [8.198, 3.205, 17.802], [3.723, 9.953, 14.07], [10.799, 0.693, 15.01], [2.86, 8.674, 15.701], [6.01, 3.502, 13.711], [9.164, 4.606, 10.221], [3.998, 2.409, 13.946], [0.685, 9.174, 15.738], [1.585, 1.778, 13.302], [4.279, 1.021, 15.435], [7.621, 3.931, 15.214], [6.629, 2.071, 12.341], [9.332, 4.173, 13.845], [2.755, 3.496, 11.794], [3.64, 6.453, 17.399], [8.241, 7.941, 15.135], [8.506, 5.156, 16.981], [8.502, 10.674, 15.066], [4.253, 1.295, 17.526], [2.902, 9.062, 17.987], [6.244, 7.902, 15.735], [8.321, 9.427, 13.536]]}, "run_times": ["melt and quench of 2 cells with the learned potential PET-MAD, 64 runs (165 atoms): 2,137 to 4,841 s each on 4 vCPUs (AMD EPYC, Intel Xeon).", "r²SCAN relaxation, 127 runs (165 atoms): 140 to 736 s each on 16 vCPUs (AMD EPYC, Intel Xeon).", "HSE06 single point, 4 runs (165 atoms): 404 to 910 s each on 16 vCPUs (AMD EPYC, Intel Xeon)."]}